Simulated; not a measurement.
{"formula": "LaCu2", "space_group": "P6/mmm", "property": "relaxed structure and ground state", "method": {"name": "LAK", "program": "VASP 6.6.1", "in_general": "The crystal is relaxed with density functional theory in VASP, a plane-wave PAW code, using LAK, a meta-GGA functional, with spin. DFT starts from a learned potential's guess (PET-MAD or PET-OMat) where that lies near the starting structure, and from the starting structure too where the guess goes far. A few collinear magnetic orders are tried wherever a moment survives, and the relaxation keeps the starting symmetry unless such an order lowers it. All this is at 0 K, for perfectly ordered crystals, without zero-point energy, spin–orbit coupling, a Hubbard U or long-range dispersion forces. VASP gives the energies, forces and stresses, and our own optimiser moves the atoms and the cell, with the stress corrected for the finite cutoff."}, "values": {"volume_Å3_per_atom": 22.08, "density_g_per_cm3": 6.67, "formation_energy_eV_per_atom": -0.171, "band_gap_eV": 0.0, "magnetic_order": "none"}, "structure": {"cell": {"a": 4.405, "c": 3.941}, "sites": [["La", "1a", 0, 0, 0], ["Cu", "2d", "1/3", "2/3", 0.5]], "relaxed_in": "LAK", "starting_structure": "a measured one from the Crystallography Open Database", "before_relaxation": {"space_group": "P6/mmm", "cell": {"a": 4.345, "c": 3.819}, "sites": [["La", "1a", 0, 0, 0], ["Cu", "2d", "1/3", "2/3", 0.5]]}}, "measured": ["Measured at an unlisted temperature: a = 4.345 Å and c = 3.819 Å (Cirafici and Palenzona, Journal of the Less-Common Metals 53, 199, 1977; COD 1524225). The relaxed volume is 6.1% larger."], "notes_on_the_results": {"notes": ["Relaxed LaCu₂: space group P6/mmm, 3 atoms in the primitive cell, 22.08 Å³ per atom, 6.67 g/cm³", "Neighbours: La has 12 Cu at 3.22 Å and 2 La at 3.94 Å. Cu has 3 Cu at 2.54 Å and 6 La at 3.22 Å.", "Formation energy: −0.171 eV per atom, from double hcp La (space group P6_3/mmc, antiferromagnetic in LAK, unlike the real metal) and fcc Cu (space group Fm-3m).", "Magnetism: no moments. No lower state came from starting with parallel spins.", "Band gap (LAK): none, so it is a metal. The density of states at the Fermi level, averaged over about 0.1 eV, is 0.63 per eV per atom."]}, "run_times": {"this_calculation": ["VASP, LAK single point, 3 runs (3 atoms, light settings): from 31 s (392 k-points) to 56 s (392 k-points, spin-polarised) on 4 vCPUs (Intel Xeon), summing to 2.2 min.", "The learned potential PET-OMat, finite-difference Hessian to precondition DFT's relaxation, 2 runs (3 atoms): 11 to 13 s each on 4 vCPUs (AMD EPYC).", "VASP, LAK relaxation (3 atoms, 392 k-points, 5 steps): 2.8 min on 4 vCPUs (Intel Xeon).", "VASP, LAK relaxation (3 atoms, 2,016 k-points, 4 steps): 3.4 min on 16 vCPUs (Intel Xeon).", "VASP, LAK single point with band energies (3 atoms, 810 k-points, bands at 147 k-points): 2.6 min on 4 vCPUs (AMD EPYC).", "Together these used 85 vCPU-minutes."]}}